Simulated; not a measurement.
{"formula": "SrCu2O2", "space_group": "I4_1/amd", "property": "each d shell's own U and V, and the gap and moments with them", "method": {"name": "linear response for U and V, starting from the crystal as relaxed in r²SCAN", "program": "dft", "settings": {"element": "Cu"}, "run_in": "PBEsol+U+V", "as_run": ["Linear response in the DFT code, in PBEsol, gives this crystal no U. Cu has a full d shell, with every orbital at least 88% filled, and a full shell barely responds to a shift of its levels, so that a U from it would mean nothing."], "in_general": "U, the repulsion within a d shell, and V, that with the ligands' p shells, come from their occupations' response to shifted levels, self-consistently in PBEsol, on the ground state's structure and magnetic order. A U belongs to its functional and orbitals, here the 2+ ions'. Gaps missed measured ones by 0.7 eV on average. A 3d oxide's valence top can be falsely O p, as in LiCoO₂. The DFT code calculates the states, their responses and each U and V. Our own scripts take means, gaps and orbitals' shares from its outputs, and the middle of any V that it gives only as a range."}, "values": {"mean_U_by_linear_response_in_eV": null, "mean_V_to_the_ligands_by_linear_response_in_eV": null, "band_gap_by_PBEsol+U+V_in_eV": null, "largest_moment_of_an_atom_by_PBEsol+U+V_in_μB": null, "d_share_of_the_valence-band_top_by_PBEsol+U+V_in_%": null}, "structure": {"origin_choice": 2, "cell": {"a": 5.459, "c": 9.795}, "sites": [["Sr", "4a", 0, 0.75, 0.125], ["Cu", "8d", 0, 0, 0.5], ["O", "8e", 0, 0.25, 0.1251]], "relaxed_in": "r²SCAN", "starting_structure": "a calculated one from the Materials Project"}, "notes_on_the_results": {"notes": ["Linear response in the DFT code, in PBEsol, gives this crystal no U. Cu has a full d shell, with every orbital at least 88% filled, and a full shell barely responds to a shift of its levels, so that a U from it would mean nothing."]}, "run_times": {"this_calculation": ["PBEsol+U+V ground state (10 atoms, 16 k-points): 1 s on 16 vCPUs (AMD EPYC)."]}}